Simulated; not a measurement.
{"formula": "Ba6RhAg", "space_group": "R-3", "property": "plasma frequency and Fermi velocity", "method": {"name": "r²SCAN", "program": "The DFT code and BoltzTraP2 26.3.1", "known_error": "In our tests on 28 metals, its plasma frequencies missed the measured ones by 13% in the median and were mostly too high, most of all in the magnets Fe and FeSn, at 1.7 and 2.6 times the measured."}, "notes": ["BoltzTraP2 interpolated the bands from 270 irreducible k-points. The sums over the Fermi surface are at 300 K, without spin–orbit coupling. The plasma frequency is Drude's, unscreened. All electrons are taken to have one mean free path λ, which isn't calculated. Correlations that make electrons heavier are left out.", "These are the figures of the magnetic order that is given, and can change much with that order.", "The remaining notes are on the crystal's structure and ground state.", "r²SCAN can give a metal moments that are too large, or that the real one lacks, and can choose the wrong order."], "caution": "The crystal's structure or ground state is in some doubt; see the notes after the results.", "values": {"plasma_frequency_eV": 1.83, "rms_fermi_velocity_1e5_m_per_s": 2.82, "resistivity_times_mean_free_path_1e-16_ohm_m2": 46.9, "lowest_plasma_frequency_eV": 1.62, "highest_plasma_frequency_eV": 2.2, "resistivity_times_mean_free_path_along_best_axis_1e-16_ohm_m2": 34.3, "resistivity_times_mean_free_path_along_worst_axis_1e-16_ohm_m2": 57.5, "spin_polarisation_of_current_percent": 5}, "structure": {"cell": {"a": 7.932, "c": 22.861}, "sites": [["Ba", "18f", 0.0009, 0.3149, 0.9213], ["Rh", "3a", 0, 0, 0], ["Ag", "3b", 0, 0, 0.5]], "relaxed_in": "r²SCAN", "starting_structure": "a calculated one from the Alexandria database"}, "ground_state": {"method": "r²SCAN", "program": "dft", "energy_above_hull_meV_per_atom": 23, "magnetic_order": "ferromagnetic", "kind_of_order_is_decided_in_this_method": false}, "notes_on_the_results": {"notes": ["The plasma frequency is 1.62 eV in the ab plane and 2.20 along c, with a root mean square of 1.83.", "The resistivity times λ is 57.5 × 10⁻¹⁶ Ω m² in the ab plane and 34.3 along c, with a harmonic mean of 46.9.", "The mean plasma frequency is 1.33 eV for the majority spin and 1.26 eV for the minority spin, which add in squares. In these sums the two spins have 0.34 and 0.50 states per eV and atom, with root-mean-square velocities of 3.22 and 2.51 × 10⁵ m/s. With one relaxation time, the current's spin polarisation is 5%, in favour of the majority spin.", "The remaining notes are on the crystal's structure and ground state.", "The magnetic order is undecided, since no order with opposed spins was tried."]}, "run_times": {"this_property": ["r²SCAN single point with band energies, 5 runs (8 atoms, 245 k-points, spin-polarised): from 33 s (bands at 36 k-points) to 63 s (bands at 270 k-points) on 16 vCPUs (AMD EPYC), summing to 3.8 min.", "BoltzTraP2, band interpolation and Boltzmann transport, 3 runs (8 atoms, 11 bands): from 4 s (36 irreducible k-points) to 4 s (270 irreducible k-points) on 4 vCPUs (AMD EPYC), summing to 12 s.", "Together these used 62 vCPU-minutes."]}}